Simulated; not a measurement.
{"formula": "Ba2Pt6GaSi", "space_group": "R-3m", "property": "relaxed structure and formation energy", "method": {"name": "r²SCAN", "program": "our DFT code", "known_error": "On alloys and other crystals with few anions or none in our tests, it missed measured formation enthalpies by 0.05 eV per atom and volumes by 1.5% on average. Its competing phases and elements may have used any of our builds. Put on one zero, their energies agreed within 0.13 meV per atom in nine of ten, but about one magnetic run in fifty ended in another state."}, "notes": ["A learned potential took the relaxation's first steps, and DFT finished it. No distortion of lower symmetry was looked for, except any that an order of spins or orbitals brings, so the crystal may be unstable against one.", "The values with spin–orbit coupling rest on a further run, with no atom moved. All the others leave it out. In our tests on six compounds, our DFT code and VASP differed by 0.01 eV per atom on average in the coupling's effect on the formation energy.", "The hull is built from a list of measured and predicted phases of these elements, in the same method. Most of those were relaxed by a learned potential and then loosely by DFT, which in a few left the potential's cell as it was.", "In our tests the cohesive energies of 22 transition metals missed by 0.4 eV per atom on average, and a compound carries its elements' errors in proportion.", "The states at the Fermi level are averaged over about 0.1 eV.", "The formation energy is relative to bcc Ba, fcc Pt, α-Ga and diamond Si.", "Our list of phases has no other structure of this formula, so none was compared."], "values": {"formation_energy_eV_per_atom": -0.858, "energy_above_hull_meV_per_atom": 32, "cohesive_energy_eV_per_atom": 5.42, "band_gap_eV": 0.0, "states_at_fermi_level_per_eV_per_atom": 0.52, "unenhanced_sommerfeld_coefficient_mJ_per_K2_per_mol_of_atoms": 1.22, "density_g_per_cm3": 12.0, "volume_Å3_per_atom": 21.36, "magnetic_order": "none", "formation_energy_with_spin_orbit_eV_per_atom": -0.818, "band_gap_with_spin_orbit_eV": 0.0, "states_at_fermi_level_with_spin_orbit_per_eV_per_atom": 0.5, "dimensions_of_bonding": 3, "is_polar": false, "nearest_neighbours_Å": {"Pt–Si": 2.4, "Pt–Ga": 2.55, "Ba–Pt": 3.29}, "neighbours": {"Ba": "12 Pt (3 at 3.29, 3 at 3.54 and 6 at 3.59 Å), 1 Si at 3.50 Å, 3 Ga at 3.89 Å and 3 Ba at 4.07 Å", "Pt": "1 Si at 2.40 Å, 1 Ga at 2.55 Å, 4 Pt (2 at 2.71 and 2 at 2.76 Å) and 4 Ba (1 at 3.29, 1 at 3.54 and 2 at 3.59 Å)", "Ga": "6 Pt at 2.55 Å and 6 Ba at 3.89 Å [icosahedron]", "Si": "6 Pt at 2.40 Å and 2 Ba at 3.50 Å"}, "lowest_mixture_of_other_formulas": [{"formula": "Ba3Pt11Ga4", "space_group": "C2/m", "share_of_atoms": 0.45, "formation_energy_eV_per_atom": -0.824, "structure_is_from": "our own calculations"}, {"formula": "Ba2Pt4Si", "space_group": "I-4m2", "share_of_atoms": 0.438, "formation_energy_eV_per_atom": -0.989, "structure_is_from": "our own calculations"}, {"formula": "Pt2Si", "space_group": "I4/mmm", "share_of_atoms": 0.113, "formation_energy_eV_per_atom": -0.769, "structure_is_from": "the Materials Project"}], "energy_above_that_mixture_meV_per_atom": 32}, "structure": {"cell": {"a": 6.633, "c": 16.818}, "sites": [["Ba", "6c", 0, 0, 0.2919], ["Pt", "18h", 0.1361, 0.8639, 0.12], ["Ga", "3a", 0, 0, 0], ["Si", "3b", 0, 0, 0.5]], "relaxed_in": "r²SCAN", "before_relaxation": {"source": "a calculated one from the Alexandria database", "space_group": "R-3m", "cell": {"a": 6.691, "c": 16.978}, "sites": [["Ba", "6c", 0, 0, 0.2921], ["Pt", "18h", 0.1362, 0.8638, 0.12], ["Ga", "3a", 0, 0, 0], ["Si", "3b", 0, 0, 0.5]]}}, "notes_on_the_results": {"notes": ["No lower state came from starting with parallel spins."]}, "run_times": {"relaxation_and_ground_state": ["The learned potential PET-MAD, first guess at the structure, which DFT may not use (10 atoms): 14 s on 4 vCPUs (AMD EPYC).", "Our DFT code, r²SCAN single point, 5 runs (10 atoms): from 14 s (50 k-points, spin-polarised) to 27 s (432 k-points) on 4 vCPUs (AMD EPYC), summing to 94 s.", "Our DFT code, r²SCAN relaxation (10 atoms, 6×6×6 k-mesh, 5 steps): 9 s on 16 vCPUs (AMD EPYC).", "Our DFT code, r²SCAN single point with band energies (10 atoms, 6×6×6 k-mesh, bands at 111 k-points): 12 s on 16 vCPUs (AMD EPYC).", "Our DFT code, r²SCAN single point with density of states (10 atoms, 108 k-points, 864-point k-mesh for the density of states): 11 s on 16 vCPUs (AMD EPYC).", "Our DFT code, r²SCAN+SOC single point with density of states (10 atoms, 108 k-points, 864-point k-mesh for the density of states): 23 s on 16 vCPUs (AMD EPYC).", "Together these used 22 vCPU-minutes."]}}